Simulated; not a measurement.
{"formula": "LaOs4Sb12", "space_group": "Im-3", "property": "sound speeds, the Debye temperature, and rough estimates of the thermal conductivity", "method": {"name": "Christoffel's equation for sound, starting from the crystal as relaxed in PBE+D3", "program": "dft", "run_in": "PBE+D3", "by_quantity": ["Debye temperature, longitudinal speed of sound, transverse speed of sound: PBE+D3, from the elastic constants"], "in_general": "The elastic constants, from strained cells in the ground state's own method, give the speeds and the Debye temperature. Cahill's model gives the conductivity of a glass, and Slack's formula a rough one for the crystal, with no scattering calculated and the anharmonicity guessed from Poisson's ratio. In our test on 51 measured crystals, with r²SCAN's elastic constants, Slack's was typically off by a factor of 2.6, either way. The ground state's own program gives the stresses. Our own scripts fit the elastic constants to them, and apply the published formulas."}, "structure": {"cell": {"a": 9.318}, "sites": [["La", "2a", 0, 0, 0], ["Os", "8c", 0.25, 0.25, 0.25], ["Sb", "24g", 0, 0.1569, 0.341]], "relaxed_in": "PBE+D3", "starting_structure": "a calculated one from the Materials Project"}, "values": {"longitudinal_sound_speed_of_a_polycrystal_in_km/s": 4.4, "shear_sound_speed_of_a_polycrystal_in_km/s": 2.43, "Debye_mean_of_the_sound_speeds_in_km/s": 2.68, "highest_sound_speed_in_any_direction_in_km/s": 4.81, "lowest_sound_speed_in_any_direction_in_km/s": 2.13, "acoustic_impedance_of_a_polycrystal_in_MRayl": 42.6, "Debye_temperature_from_the_elastic_constants_in_K": 278, "least_lattice_thermal_conductivity_at_300_K_by_Cahill's_model_in_W/(m_K)": 0.59, "lattice_thermal_conductivity_at_300_K_by_Slack's_formula_in_W/(m_K)": null}, "notes_on_the_results": {"notes": ["Sound, from the elastic constants by the DFT code's PBE+D3: in a polycrystal 4.40 km/s lengthwise and 2.43 in shear, from a bulk modulus of 111 GPa, a shear modulus of 57.2 GPa and a density of 9.69 g/cm³. Its acoustic impedance is 42.6 MRayl.", "The three waves' speeds in km/s are 4.81, 2.13 and 2.13 along a. Over all directions they range from 2.13 to 4.81.", "Debye temperature: 278 K, from a mean speed of 2.68 km/s, which is over the single crystal's directions and weights the slowest waves most.", "Cahill's model gives 0.59 W/(m K) at 300 K for the conductivity that its lattice would have as a glass, which is roughly the least that it could have.", "In PBE+D3 it is a metal, whose electrons carry and scatter heat, so Slack's estimate is left out."]}, "run_times": {"this_calculation": ["PBE+D3 relaxation in a fixed cell for the elastic constants, 2 runs (17 atoms, 9×9×9 k-mesh, 5 steps): 4.5 to 5.8 min each on 16 vCPUs."]}}